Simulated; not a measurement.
{"material": "amorphous Ga₂Sr₂O₅ on Si", "family": "amorphous insulators on silicon, germanium and other cubic channels", "design": {"channel": "Si", "host": "Ga", "guest": "Sr", "share": 0.5, "nitrogen": 0}, "what": "one periodic stack of amorphous Ga₂Sr₂O₅ and Si(001), with two interfaces", "formula": "Ga28Sr28O86Si88", "method": "A stack is periodic, with two abrupt interfaces on Si(001), and has no native oxide, interlayer, hydrogen or fixed charge. The insulator has just enough extra anions to take the electrons of the faces' cut bonds. The insulator was melted and quenched between the faces by the learned potential PET-MAD, with every mass set to 25 u, under restraints that keep the channel whole, its back bonds free of anions, the anions apart and the film unpolarised. Then r²SCAN relaxed it for up to about eight steps at one k-point, with the channel's inner planes held, and lined up the two sides by the potentials at their atoms. The insulator's edges are medians over 6 cells of the glass alone, which PET-MAD quenched and r²SCAN relaxed. They are from PBE0 with 1/ε∞ of exact exchange, in one snapshot of PET-MAD's zero-point and 300 K vibrations. The channel's edges are HSE06's at r²SCAN's lattice, with the valence edge raised as spin–orbit coupling raises r²SCAN's. The code is our DFT code, but for the channel's lattice and spin–orbit shift and the glass's ε∞, which are VASP's.", "check_against_measurements": {"summary": "This method failed its check, against internal photoemission from one group on 12 channels and photoemission from seven groups on silicon. Between channels, a change in the insulator's conduction edge over the channel's valence edge was 0.68 eV off (root mean square), where 0.5 was allowed and predicting no change gives 0.70. A change of insulator was 0.69 eV off for electrons, against 0.64, and 0.87 for holes, against 0.92. Without silica, both were about twice as far off as predicting no change. Against internal photoemission, the conduction edges of insulators other than silica lay 0.5 eV too low on silicon, on average, and 0.5 eV too high on germanium. Barriers for holes were 0.7 eV too high on average, and Al₂O₃'s and HfO₂'s on silicon 0.9 to 2.3 eV too high. Nine of the alloy channels weren't compared, SiGe among them. The channel's gap, which the barrier for electrons subtracts, is unchecked, as are the density, the permittivity and the bonds.", "properties": {}}, "caveats": ["The potential feels no long-range field, and it sets where the ions near the interface end up, and so the interface's dipole. Melting eight pairs again in r²SCAN moved their mean barriers by up to 0.7 eV, and the standard errors leave that out.", "A stack has a gap if r²SCAN gives it over 0.3 eV at its one k-point. The others are averaged in, and the mean is unsound if they are the majority.", "By our own rule, a cell is partly crystallised if its cations' strongest Bragg peak is over half a perfect crystal's. Glassy ones have 0.15 to 0.4 of it, and some lie between.", "The hybrid's gaps of these glasses can miss those of real films by about 2 eV either way. Silica's is 9.9 eV against a measured 8.9 (Afanas'ev and Stesmans, 2000)."], "this_stack": {"electron_barrier_ev": 0.277, "hole_barrier_ev": 3.865, "r2scan_gap_at_one_k_point_ev": 0.214}, "mean_of_all_stacks": {"electron_barrier_ev": 0.602, "hole_barrier_ev": 3.541, "percent_with_a_gap": 90.0}, "partly_crystallised": false, "strongest_bragg_peak_of_the_cations": 0.168, "mean_atom_of_the_channel_faces": {"bonds_to_insulator_anions": 2.125, "bonds_to_insulator_cations": 0.0, "bonds_along_the_face": 0.0, "share_with_under_four_bonds": 0.062}, "largest_force_left_ev_angstrom": 1.297, "quench_ps": 13.8, "structure_from_learned_potential": {"lattice_angstrom": [[10.88, 0.0, 0.0], [0.0, 10.88, 0.0], [0.0, 0.0, 34.943]], "sites_fractional": [["Si", 0.0295, 0.0252, 0.3875], ["Si", 0.2416, 0.2403, 0.384], ["Si", 0.9767, 0.4774, 0.3929], ["Si", 0.2766, 0.7649, 0.3896], ["Si", 0.481, 0.9803, 0.4067], ["Si", 0.7709, 0.2632, 0.3915], ["Si", 0.5267, 0.5296, 0.3948], ["Si", 0.7314, 0.7421, 0.3894], ["Si", 0.122, 0.3812, 0.3501], ["Si", 0.3889, 0.1196, 0.3511], ["Si", 0.1317, 0.8743, 0.3508], ["Si", 0.3826, 0.6234, 0.3512], ["Si", 0.627, 0.3778, 0.3545], ["Si", 0.8767, 0.1253, 0.3508], ["Si", 0.6189, 0.8845, 0.3517], ["Si", 0.8717, 0.6236, 0.3523], ["Si", 0.0001, 0.2518, 0.3112], ["Si", 0.2557, 0.0025, 0.3115], ["Si", 0.0003, 0.7489, 0.313], ["Si", 0.2517, 0.503, 0.312], ["Si", 0.5037, 0.2527, 0.3128], ["Si", 0.7492, 0.0001, 0.3122], ["Si", 0.5029, 0.7534, 0.3117], ["Si", 0.7496, 0.4992, 0.3123], ["Si", 0.125, 0.125, 0.2724], ["Si", 0.375, 0.375, 0.2724], ["Si", 0.125, 0.625, 0.2724], ["Si", 0.375, 0.875, 0.2724], ["Si", 0.625, 0.125, 0.2724], ["Si", 0.875, 0.375, 0.2724], ["Si", 0.625, 0.625, 0.2724], ["Si", 0.875, 0.875, 0.2724], ["Si", 0.0, 0.0, 0.2335], ["Si", 0.25, 0.25, 0.2335], ["Si", 0.0, 0.5, 0.2335], ["Si", 0.25, 0.75, 0.2335], ["Si", 0.5, 0.0, 0.2335], ["Si", 0.75, 0.25, 0.2335], ["Si", 0.5, 0.5, 0.2335], ["Si", 0.75, 0.75, 0.2335], ["Si", 0.125, 0.375, 0.1946], ["Si", 0.375, 0.125, 0.1946], ["Si", 0.125, 0.875, 0.1946], ["Si", 0.375, 0.625, 0.1946], ["Si", 0.625, 0.375, 0.1946], ["Si", 0.875, 0.125, 0.1946], ["Si", 0.625, 0.875, 0.1946], ["Si", 0.875, 0.625, 0.1946], ["Si", 0.0, 0.25, 0.1557], ["Si", 0.25, 0.0, 0.1557], ["Si", 0.0, 0.75, 0.1557], ["Si", 0.25, 0.5, 0.1557], ["Si", 0.5, 0.25, 0.1557], ["Si", 0.75, 0.0, 0.1557], ["Si", 0.5, 0.75, 0.1557], ["Si", 0.75, 0.5, 0.1557], ["Si", 0.125, 0.125, 0.1168], ["Si", 0.375, 0.375, 0.1168], ["Si", 0.125, 0.625, 0.1168], ["Si", 0.375, 0.875, 0.1168], ["Si", 0.625, 0.125, 0.1168], ["Si", 0.875, 0.375, 0.1168], ["Si", 0.625, 0.625, 0.1168], ["Si", 0.875, 0.875, 0.1168], ["Si", 0.0034, 0.9981, 0.0786], ["Si", 0.2517, 0.2528, 0.0765], ["Si", 0.0037, 0.4969, 0.0764], ["Si", 0.2516, 0.7483, 0.0767], ["Si", 0.5008, 0.0016, 0.077], ["Si", 0.7515, 0.248, 0.0771], ["Si", 0.493, 0.5047, 0.0782], ["Si", 0.7523, 0.7471, 0.078], ["Si", 0.1392, 0.3853, 0.0362], ["Si", 0.3799, 0.1283, 0.0365], ["Si", 0.1311, 0.8795, 0.0378], ["Si", 0.3631, 0.6155, 0.0364], ["Si", 0.6205, 0.378, 0.0413], ["Si", 0.8805, 0.1203, 0.0394], ["Si", 0.6307, 0.8763, 0.04], ["Si", 0.8764, 0.6222, 0.0373], ["Si", 0.0215, 0.2359, 0.0028], ["Si", 0.2331, 0.0287, 0.997], ["Si", 0.9915, 0.7658, 0.0008], ["Si", 0.2833, 0.4724, 0.9756], ["Si", 0.4937, 0.2728, 0.9985], ["Si", 0.7803, 0.9712, 0.9997], ["Si", 0.5105, 0.7397, 0.0044], ["Si", 0.7156, 0.5199, 0.0015], ["O", 0.8942, 0.7246, 0.7376], ["O", 0.3529, 0.7959, 0.5196], ["Sr", 0.9397, 0.1085, 0.8227], ["O", 0.8433, 0.7936, 0.5743], ["O", 0.581, 0.3097, 0.6492], ["O", 0.4278, 0.7208, 0.608], ["Ga", 0.4821, 0.8078, 0.6526], ["Ga", 0.9856, 0.8743, 0.5535], ["Ga", 0.9525, 0.7523, 0.6902], ["O", 0.3431, 0.5824, 0.9512], ["O", 0.8298, 0.5567, 0.5255], ["O", 0.9749, 0.8988, 0.6714], ["O", 0.3449, 0.1982, 0.507], ["Ga", 0.8002, 0.7236, 0.5233], ["Sr", 0.7533, 0.463, 0.854], ["O", 0.0586, 0.7024, 0.9649], ["Sr", 0.2479, 0.4949, 0.4514], ["Ga", 0.4524, 0.049, 0.8397], ["O", 0.5712, 0.2258, 0.9605], ["Ga", 0.1892, 0.3438, 0.8395], ["O", 0.5865, 0.2557, 0.7348], ["O", 0.3085, 0.9893, 0.8122], ["Ga", 0.0479, 0.616, 0.8451], ["O", 0.2501, 0.3543, 0.704], ["O", 0.2875, 0.9966, 0.9544], ["Ga", 0.726, 0.1915, 0.5425], ["O", 0.3221, 0.0927, 0.7349], ["O", 0.6068, 0.907, 0.6359], ["Sr", 0.8429, 0.5784, 0.5966], ["O", 0.9919, 0.0185, 0.5837], ["Sr", 0.5493, 0.0802, 0.6854], ["O", 0.7951, 0.2395, 0.7754], ["O", 0.4667, 0.6674, 0.8634], ["O", 0.8391, 0.9573, 0.7775], ["Sr", 0.4716, 0.4207, 0.703], ["O", 0.9394, 0.3517, 0.7123], ["Ga", 0.3351, 0.6141, 0.8374], ["O", 0.1307, 0.2624, 0.5658], ["Ga", 0.9404, 0.8188, 0.7799], ["O", 0.1255, 0.1331, 0.9851], ["Sr", 0.5078, 0.2601, 0.4555], ["O", 0.359, 0.8927, 0.6748], ["Ga", 0.2483, 0.9109, 0.5393], ["O", 0.2774, 0.2946, 0.4259], ["Ga", 0.4421, 0.1268, 0.5453], ["O", 0.2793, 0.2776, 0.7995], ["Sr", 0.2047, 0.9785, 0.6307], ["O", 0.4199, 0.2772, 0.5719], ["O", 0.5819, 0.0738, 0.8034], ["Sr", 0.3721, 0.8736, 0.7413], ["Ga", 0.2627, 0.1885, 0.6952], ["O", 0.667, 0.3175, 0.5125], ["O", 0.5244, 0.6523, 0.6774], ["O", 0.4099, 0.0784, 0.4333], ["O", 0.0017, 0.9831, 0.4312], ["O", 0.9109, 0.9324, 0.8739], ["Sr", 0.012, 0.7557, 0.4445], ["O", 0.0767, 0.1549, 0.7715], ["Sr", 0.9581, 0.0812, 0.7176], ["Ga", 0.2198, 0.8305, 0.8137], ["Ga", 0.2745, 0.3133, 0.5408], ["O", 0.5844, 0.3552, 0.8188], ["Ga", 0.4338, 0.3012, 0.6234], ["O", 0.191, 0.714, 0.8556], ["O", 0.6181, 0.6337, 0.993], ["O", 0.9428, 0.6153, 0.8862], ["Ga", 0.6672, 0.9418, 0.7775], ["O", 0.3618, 0.1756, 0.6512], ["Sr", 0.524, 0.0032, 0.938], ["Sr", 0.8155, 0.9732, 0.6239], ["Sr", 0.5483, 0.8624, 0.5652], ["O", 0.6313, 0.5458, 0.5968], ["Ga", 0.0315, 0.1338, 0.547], ["Ga", 0.6249, 0.2323, 0.7856], ["Sr", 0.2407, 0.2203, 0.9229], ["O", 0.8062, 0.7919, 0.4257], ["O", 0.6243, 0.6427, 0.4055], ["O", 0.4223, 0.1835, 0.8712], ["Ga", 0.5806, 0.785, 0.8498], ["O", 0.8742, 0.3695, 0.4052], ["O", 0.1376, 0.8112, 0.569], ["Sr", 0.2482, 0.7704, 0.9349], ["O", 0.6355, 0.7334, 0.5145], ["Ga", 0.7407, 0.2721, 0.6368], ["Sr", 0.0917, 0.3257, 0.6424], ["Sr", 0.9, 0.1044, 0.9223], ["Sr", 0.9728, 0.4936, 0.9454], ["Ga", 0.2394, 0.1255, 0.7807], ["O", 0.9265, 0.7135, 0.8207], ["O", 0.5994, 0.0724, 0.5354], ["O", 0.3832, 0.8615, 0.4047], ["O", 0.0898, 0.4748, 0.8205], ["Sr", 0.6696, 0.6879, 0.7337], ["O", 0.1259, 0.0131, 0.519], ["Sr", 0.4877, 0.7568, 0.4629], ["O", 0.7082, 0.7153, 0.8782], ["O", 0.4754, 0.4931, 0.4374], ["O", 0.7747, 0.1754, 0.6816], ["O", 0.5666, 0.411, 0.8963], ["Sr", 0.549, 0.6114, 0.9252], ["O", 0.8644, 0.3906, 0.6357], ["O", 0.7323, 0.0209, 0.9591], ["Ga", 0.4702, 0.3431, 0.8574], ["O", 0.1771, 0.4144, 0.9489], ["O", 0.9387, 0.6114, 0.6636], ["Sr", 0.2743, 0.6385, 0.5659], ["O", 0.4722, 0.8001, 0.9635], ["O", 0.949, 0.278, 0.9652], ["O", 0.7897, 0.2797, 0.8956], ["O", 0.7238, 0.2099, 0.4323], ["O", 0.3541, 0.0039, 0.5702], ["O", 0.2288, 0.7061, 0.4296], ["O", 0.1177, 0.1366, 0.6727], ["O", 0.5123, 0.9273, 0.8705], ["O", 0.3845, 0.3579, 0.9794], ["Sr", 0.7876, 0.9936, 0.4586], ["O", 0.328, 0.4477, 0.8535], ["Sr", 0.8578, 0.3774, 0.4803], ["Ga", 0.5036, 0.5774, 0.6276], ["O", 0.1042, 0.2344, 0.8684], ["O", 0.8891, 0.1783, 0.5199], ["Ga", 0.866, 0.7734, 0.871], ["O", 0.7343, 0.464, 0.9575], ["O", 0.7535, 0.1764, 0.5944], ["O", 0.378, 0.4614, 0.6306], ["O", 0.7198, 0.4668, 0.7116], ["O", 0.1348, 0.1338, 0.3942], ["O", 0.3252, 0.7108, 0.7929], ["Ga", 0.6711, 0.324, 0.9293], ["Ga", 0.8646, 0.4724, 0.6837], ["O", 0.0998, 0.8756, 0.7806], ["O", 0.8888, 0.8705, 0.988], ["O", 0.5952, 0.9097, 0.7313], ["Ga", 0.7613, 0.2953, 0.7244], ["O", 0.286, 0.4679, 0.5221], ["O", 0.9198, 0.8327, 0.5047], ["Sr", 0.107, 0.3792, 0.7554], ["Sr", 0.2109, 0.0923, 0.4596], ["Sr", 0.5904, 0.5073, 0.5321], ["O", 0.022, 0.5211, 0.4353], ["O", 0.5891, 0.9329, 0.4353], ["O", 0.6305, 0.7917, 0.8001]]}, "structure_after_r2scan": {"lattice_angstrom": [[10.88, 0.0, 0.0], [0.0, 10.88, 0.0], [0.0, 0.0, 34.943]], "sites_fractional": [["Si", 0.0206, 0.0214, 0.3883], ["Si", 0.2192, 0.2474, 0.3884], ["Si", 0.9703, 0.4767, 0.3941], ["Si", 0.272, 0.7624, 0.3895], ["Si", 0.5003, 0.9523, 0.4034], ["Si", 0.77, 0.2614, 0.3917], ["Si", 0.5231, 0.524, 0.3934], ["Si", 0.7276, 0.7353, 0.3892], ["Si", 0.1132, 0.3858, 0.351], ["Si", 0.3734, 0.1422, 0.3576], ["Si", 0.1279, 0.8739, 0.3515], ["Si", 0.3794, 0.6221, 0.3515], ["Si", 0.6284, 0.3768, 0.3544], ["Si", 0.8738, 0.1248, 0.3509], ["Si", 0.6188, 0.8788, 0.3512], ["Si", 0.8703, 0.6226, 0.3527], ["Si", 0.9986, 0.2504, 0.3113], ["Si", 0.2581, 0.0022, 0.3142], ["Si", 0.9996, 0.7479, 0.3129], ["Si", 0.2494, 0.5017, 0.3123], ["Si", 0.5038, 0.251, 0.3143], ["Si", 0.7483, 0.0005, 0.3121], ["Si", 0.4993, 0.75, 0.3113], ["Si", 0.7495, 0.4985, 0.312], ["Si", 0.125, 0.125, 0.2724], ["Si", 0.375, 0.375, 0.2724], ["Si", 0.125, 0.625, 0.2724], ["Si", 0.375, 0.875, 0.2724], ["Si", 0.625, 0.125, 0.2724], ["Si", 0.875, 0.375, 0.2724], ["Si", 0.625, 0.625, 0.2724], ["Si", 0.875, 0.875, 0.2724], ["Si", 0.0, 0.0, 0.2335], ["Si", 0.25, 0.25, 0.2335], ["Si", 0.0, 0.5, 0.2335], ["Si", 0.25, 0.75, 0.2335], ["Si", 0.5, 0.0, 0.2335], ["Si", 0.75, 0.25, 0.2335], ["Si", 0.5, 0.5, 0.2335], ["Si", 0.75, 0.75, 0.2335], ["Si", 0.125, 0.375, 0.1946], ["Si", 0.375, 0.125, 0.1946], ["Si", 0.125, 0.875, 0.1946], ["Si", 0.375, 0.625, 0.1946], ["Si", 0.625, 0.375, 0.1946], ["Si", 0.875, 0.125, 0.1946], ["Si", 0.625, 0.875, 0.1946], ["Si", 0.875, 0.625, 0.1946], ["Si", 0.0, 0.25, 0.1557], ["Si", 0.25, 0.0, 0.1557], ["Si", 0.0, 0.75, 0.1557], ["Si", 0.25, 0.5, 0.1557], ["Si", 0.5, 0.25, 0.1557], ["Si", 0.75, 0.0, 0.1557], ["Si", 0.5, 0.75, 0.1557], ["Si", 0.75, 0.5, 0.1557], ["Si", 0.125, 0.125, 0.1168], ["Si", 0.375, 0.375, 0.1168], ["Si", 0.125, 0.625, 0.1168], ["Si", 0.375, 0.875, 0.1168], ["Si", 0.625, 0.125, 0.1168], ["Si", 0.875, 0.375, 0.1168], ["Si", 0.625, 0.625, 0.1168], ["Si", 0.875, 0.875, 0.1168], ["Si", 0.0021, 0.9981, 0.0787], ["Si", 0.2497, 0.2542, 0.0762], ["Si", 0.003, 0.4969, 0.0758], ["Si", 0.2534, 0.747, 0.0773], ["Si", 0.501, 0.0, 0.0774], ["Si", 0.7492, 0.2481, 0.0772], ["Si", 0.4924, 0.5063, 0.0789], ["Si", 0.7522, 0.7452, 0.078], ["Si", 0.1336, 0.3835, 0.0344], ["Si", 0.376, 0.1238, 0.0373], ["Si", 0.1268, 0.8734, 0.0389], ["Si", 0.3614, 0.6131, 0.0372], ["Si", 0.6135, 0.3743, 0.0415], ["Si", 0.8748, 0.1181, 0.0401], ["Si", 0.6284, 0.8727, 0.0406], ["Si", 0.872, 0.6178, 0.0366], ["Si", 0.0132, 0.232, 0.0034], ["Si", 0.2256, 0.0232, 0.999], ["Si", 0.9866, 0.7632, 0.0003], ["Si", 0.2671, 0.4653, 0.9782], ["Si", 0.4825, 0.2703, 0.9988], ["Si", 0.7766, 0.9685, 0.0015], ["Si", 0.5078, 0.7345, 0.0059], ["Si", 0.708, 0.5136, 0.0011], ["O", 0.8805, 0.7764, 0.733], ["O", 0.3287, 0.7383, 0.5164], ["Sr", 0.9221, 0.086, 0.8245], ["O", 0.8176, 0.7703, 0.572], ["O", 0.57, 0.322, 0.6395], ["O", 0.3813, 0.708, 0.61], ["Ga", 0.4471, 0.7844, 0.6545], ["Ga", 0.9676, 0.8372, 0.553], ["Ga", 0.9865, 0.7205, 0.6901], ["O", 0.3342, 0.5755, 0.9554], ["O", 0.8126, 0.5276, 0.5254], ["O", 0.9613, 0.8722, 0.6636], ["O", 0.369, 0.1506, 0.501], ["Ga", 0.7843, 0.6935, 0.5216], ["Sr", 0.7446, 0.4142, 0.8437], ["O", 0.0519, 0.7012, 0.9639], ["Sr", 0.245, 0.4891, 0.4534], ["Ga", 0.4105, 0.0553, 0.8428], ["O", 0.5579, 0.2261, 0.9601], ["Ga", 0.1553, 0.3388, 0.8433], ["O", 0.5661, 0.2295, 0.7341], ["O", 0.2672, 0.9886, 0.8169], ["Ga", 0.0008, 0.611, 0.8479], ["O", 0.2193, 0.334, 0.7068], ["O", 0.2776, 0.9911, 0.9564], ["Ga", 0.7196, 0.1599, 0.5443], ["O", 0.2958, 0.0763, 0.7393], ["O", 0.5958, 0.8603, 0.6415], ["Sr", 0.8045, 0.5651, 0.6003], ["O", 0.9842, 0.9896, 0.5773], ["Sr", 0.5327, 0.0537, 0.6875], ["O", 0.7602, 0.2522, 0.7815], ["O", 0.4024, 0.6894, 0.8746], ["O", 0.7902, 0.9492, 0.7873], ["Sr", 0.455, 0.3985, 0.7035], ["O", 0.9124, 0.3523, 0.7135], ["Ga", 0.2905, 0.6186, 0.8431], ["O", 0.1197, 0.2335, 0.5356], ["Ga", 0.8967, 0.8137, 0.7833], ["O", 0.1186, 0.1279, 0.9877], ["Sr", 0.5114, 0.2493, 0.4543], ["O", 0.3459, 0.8851, 0.6796], ["Ga", 0.2363, 0.8617, 0.5378], ["O", 0.2681, 0.2803, 0.4313], ["Ga", 0.443, 0.0783, 0.5445], ["O", 0.235, 0.2735, 0.8013], ["Sr", 0.1624, 0.9227, 0.638], ["O", 0.3936, 0.2204, 0.5718], ["O", 0.5374, 0.073, 0.8054], ["Sr", 0.3612, 0.8572, 0.7495], ["Ga", 0.2455, 0.1683, 0.6978], ["O", 0.6584, 0.2847, 0.5138], ["O", 0.4903, 0.6216, 0.6744], ["O", 0.4327, 0.0923, 0.4019], ["O", 0.9916, 0.9759, 0.4315], ["O", 0.8832, 0.9225, 0.876], ["Sr", 0.0053, 0.7501, 0.4441], ["O", 0.043, 0.145, 0.7688], ["Sr", 0.9443, 0.0242, 0.7179], ["Ga", 0.1744, 0.8317, 0.819], ["Ga", 0.2839, 0.271, 0.5315], ["O", 0.5413, 0.3546, 0.8156], ["Ga", 0.4166, 0.2825, 0.6205], ["O", 0.1413, 0.709, 0.8592], ["O", 0.6144, 0.6295, 0.9925], ["O", 0.893, 0.6118, 0.8884], ["Ga", 0.6239, 0.9326, 0.783], ["O", 0.3669, 0.1815, 0.6594], ["Sr", 0.5131, 0.9989, 0.9428], ["Sr", 0.8031, 0.9455, 0.6223], ["Sr", 0.5458, 0.8069, 0.57], ["O", 0.59, 0.5713, 0.5888], ["Ga", 0.0278, 0.0904, 0.5371], ["Ga", 0.5881, 0.2243, 0.7861], ["Sr", 0.2228, 0.2153, 0.9257], ["O", 0.794, 0.7911, 0.4261], ["O", 0.6169, 0.64, 0.405], ["O", 0.383, 0.1955, 0.8714], ["Ga", 0.5223, 0.7972, 0.8562], ["O", 0.8711, 0.3669, 0.4071], ["O", 0.1182, 0.77, 0.5661], ["Sr", 0.2488, 0.7647, 0.9345], ["O", 0.622, 0.7055, 0.5108], ["Ga", 0.726, 0.2556, 0.6381], ["Sr", 0.0573, 0.3158, 0.6583], ["Sr", 0.8863, 0.0992, 0.9224], ["Sr", 0.9614, 0.4926, 0.9449], ["Ga", 0.2034, 0.1186, 0.7822], ["O", 0.8767, 0.6981, 0.8211], ["O", 0.6043, 0.0309, 0.54], ["O", 0.3738, 0.8661, 0.4065], ["O", 0.0404, 0.4617, 0.8269], ["Sr", 0.6784, 0.715, 0.708], ["O", 0.1284, 0.9678, 0.5115], ["Sr", 0.4745, 0.7376, 0.4639], ["O", 0.6591, 0.7376, 0.881], ["O", 0.4725, 0.4813, 0.4357], ["O", 0.7559, 0.1623, 0.683], ["O", 0.5533, 0.4097, 0.8929], ["Sr", 0.5362, 0.6054, 0.9255], ["O", 0.8423, 0.3811, 0.6376], ["O", 0.7236, 0.0211, 0.9619], ["Ga", 0.44, 0.3492, 0.8575], ["O", 0.1655, 0.4147, 0.9476], ["O", 0.8401, 0.6258, 0.6676], ["Sr", 0.2529, 0.5901, 0.567], ["O", 0.4657, 0.7947, 0.9654], ["O", 0.9451, 0.2728, 0.9646], ["O", 0.7656, 0.2623, 0.8939], ["O", 0.7213, 0.2017, 0.4314], ["O", 0.3535, 0.9511, 0.5644], ["O", 0.226, 0.7029, 0.4296], ["O", 0.1061, 0.1099, 0.6733], ["O", 0.4649, 0.943, 0.8772], ["O", 0.3673, 0.3473, 0.9803], ["Sr", 0.7809, 0.9819, 0.4641], ["O", 0.2945, 0.4497, 0.8541], ["Sr", 0.8579, 0.3488, 0.4854], ["Ga", 0.4695, 0.561, 0.6246], ["O", 0.078, 0.2248, 0.8725], ["O", 0.872, 0.1332, 0.5162], ["Ga", 0.8219, 0.7693, 0.8726], ["O", 0.7231, 0.4558, 0.9572], ["O", 0.7504, 0.1573, 0.5959], ["O", 0.3502, 0.4402, 0.6172], ["O", 0.6844, 0.4432, 0.7126], ["O", 0.124, 0.1309, 0.3972], ["O", 0.2746, 0.7096, 0.798], ["Ga", 0.6543, 0.3223, 0.9274], ["Ga", 0.8267, 0.4688, 0.6853], ["O", 0.0442, 0.8922, 0.7938], ["O", 0.8857, 0.8703, 0.988], ["O", 0.5779, 0.9014, 0.7335], ["Ga", 0.7408, 0.2812, 0.7272], ["O", 0.3186, 0.4288, 0.5182], ["O", 0.9049, 0.8026, 0.5036], ["Sr", 0.0767, 0.3758, 0.7587], ["Sr", 0.2249, 0.053, 0.4565], ["Sr", 0.5691, 0.4807, 0.5286], ["O", 0.0222, 0.5192, 0.4357], ["O", 0.5622, 0.9429, 0.4448], ["O", 0.5375, 0.8073, 0.8049]]}, "definitions": "The barrier for holes is the channel's valence edge less the insulator's, and that for electrons is the insulator's conduction edge less the channel's. By our own rule, the glass's valence edge passes over one filled level for every 20 anions, which in oxides usually puts it 0.2 to 0.7 eV under the highest, and with nitrogen can put it further. Its conduction edge passes over up to as many empty levels that are spread over fewer than ten atoms.", "run_times": ["r²SCAN and HSE06 on the channel's crystal in our DFT code (8 atoms): 26 s on 16 vCPUs (Intel Xeon).", "melt, quench and vibrations of the glass with PET-MAD, 6 runs (108 atoms): 1,003 to 1,596 s each on 4 vCPUs (AMD EPYC, Intel Xeon).", "r²SCAN relaxation of the glass in our DFT code, 6 runs (108 atoms): 214 to 1,415 s each on 16 vCPUs (Intel Xeon).", "levels of the glass in our DFT code, once with HSE06 and twice with dielectric-dependent PBE0, 6 runs (108 atoms): 373 to 773 s each on 16 vCPUs (AMD EPYC, Intel Xeon).", "melt and quench of the insulator on the channel with PET-MAD, 10 runs (230 atoms): 695 to 1,423 s each on 16 vCPUs (AMD EPYC, Intel Xeon).", "r²SCAN relaxation of the stack in our DFT code, 10 runs (230 atoms): 183 to 708 s each on 16 vCPUs (AMD EPYC, Intel Xeon)."]}